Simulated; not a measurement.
{"formula": "Y3TaO7", "space_group": "C222_1", "property": "vacancy", "of": {"defect": "Ta vacancy", "charge": 0}, "method": {"name": "r²SCAN supercell, relaxed in a fixed cell", "program": "dft", "known_error": "In 25 pure metals the vacancy's energy was 0.3 eV from the measured one on average and up to 1.1 eV off, and five vacancies other than O's in compounds with a gap were 0.2 to 1.1 eV too low; no alloy or metallic compound was checked, and of magnetic compounds only two oxides, whose O vacancies were 0.3 and 0.9 eV too high."}, "notes": ["It is in a supercell of 88 atoms that repeats every 10.6 Å.", "In the compound the chemical potential of Ta is at most its element's, and wherever it is lower, the vacancy costs less by as much.", "Only the neutral defect was calculated, though in a crystal with a gap a charged one may cost less.", "The values leave out spin–orbit coupling.", "The remaining notes are on the crystal's structure and ground state.", "In a wide-gap oxide of Ti, V, Nb, Ta, Mo or W, the gap in r²SCAN is typically 0 to 15% below the measured edge of absorption, by our tests."], "caution": "Some of these results are doubtful; see the notes after them.", "values": {"formation_energy_with_its_atom_put_in_its_element_eV": 15.56, "the_same_with_no_atom_moved_eV": 19.45, "element_as": "bcc Ta (space group Im-3m)", "change_of_net_moment_muB": 3.0}, "structure": {"cell": {"a": 7.505, "b": 10.491, "c": 7.432}, "sites": [["Y", "4a", -0.0324, 0, 0], ["Y", "8c", 0.2328, 0.2675, 0.2579], ["Ta", "4a", 0.4982, 0, 0], ["O", "4b", 0, 0.1396, 0.25], ["O", "4b", 0, 0.433, 0.25], ["O", "4b", 0, 0.8712, 0.25], ["O", "8c", 0.1804, 0.3717, 0.5425], ["O", "8c", 0.2046, 0.3772, 0.9755]], "relaxed_in": "r²SCAN", "starting_structure": "a measured one from the Crystallography Open Database"}, "ground_state": {"method": "r²SCAN", "program": "dft", "energy_above_hull_meV_per_atom": 0, "magnetic_order": "none"}, "notes_on_the_results": {"notes": ["Relaxing moves the nearest atoms: 6 O by between 0.08 Å inwards and 0.36 Å outwards. That counts only the distance from the site, and the whole move is up to 1.02 Å. The distances that shorten by 0.4 Å or more, to under 3.6 Å, are 2 O–Y from 2.98 to 2.36 Å, 1 O–Y from 2.98 to 2.46 Å, 1 Ta–Y from 3.98 to 3.50 Å, 1 O–O from 2.89 to 1.31 Å, 2 O–Y from 3.98 to 3.27 Å, 1 O–Y from 4.23 to 3.32 Å and 9 more, which may include new bonds.", "The crystal's gap in r²SCAN is 4.09 eV, and the vacancy leaves 1.0 electrons in it, about 0.3 eV above the valence band, and 2.0 empty states in it, about 1.3 eV above the valence band, and 1.0 empty states in it, about 1.8 eV above the valence band.", "Many real oxides, nitrides and halides trap a hole on one or two anions beside a cation's vacancy, and a functional without exact exchange tends to spread it. So such a vacancy's empty levels may lie much deeper in the gap, and nothing here shows that it is a shallow acceptor.", "A learned potential (PET-OMat) gave DFT its first guess. It also pushed the atoms around this vacancy to look for other minima, and the lowest that it reached in that way led DFT to the form that counts. Such a search can miss a still lower one. Six further starting structures for DFT had a new bond or two between the vacancy's anions. Those gave no clearly lower form. Also relaxed: the same site from the undistorted crystal, 0.08 eV higher (its largest move is O's 0.83 Å, its shortest new contact is O–O at 1.33 Å and its highest filled level lies about 0.7 eV above the valence band); the same site from a starting structure with bonded anions, 0.36 eV higher (its largest move is O's 0.79 Å and its shortest new contact is O–O at 1.23 Å); the same site from a starting structure with bonded anions, 0.47 eV higher (its largest move is O's 0.69 Å and its shortest new contact is O–O at 1.23 Å); the same site from a starting structure with bonded anions, 0.79 eV higher; the same site from a starting structure with bonded anions, 1.01 eV higher; the same site from a starting structure with bonded anions, 1.25 eV higher; the same site from a starting structure with bonded anions, 2.21 eV higher."]}, "run_times": {"this_property": ["The learned potential PET-OMat, relaxations of a supercell with a vacancy (87 atoms, 1 defect position): 88 s on 16 vCPUs (Intel Xeon).", "r²SCAN relaxation in a fixed cell, 17 runs (9 k-points): from 69 s (88 atoms, 7 steps) to 5.0 min (87 atoms, spin-polarised, 14 steps) on 16 vCPUs (AMD EPYC), summing to 44 min.", "r²SCAN single point, 24 runs (87 atoms, spin-polarised): from 46 s (9 k-points) to 2.7 min (16 k-points) on 16 vCPUs, summing to 35 min.", "r²SCAN single point, 2 runs (22 atoms): 16 s (36 k-points) and 24 s (64 k-points) on 4 vCPUs (AMD EPYC).", "Together these used 21 vCPU-hours.", "Its runs, timed or not, include those on the perfect crystal, but not any shared ones behind its element's energy."]}}